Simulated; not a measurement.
{"formula": "FeCo4Ge", "space_group": "C2/m", "property": "plasma frequency and Fermi velocity", "method": {"name": "r²SCAN", "program": "The DFT code and BoltzTraP2 26.3.1", "known_error": "In our tests on 28 metals, its plasma frequencies missed the measured ones by 13% in the median and were mostly too high, most of all in the magnets Fe and FeSn, at 1.7 and 2.6 times the measured."}, "notes": ["BoltzTraP2 interpolated the bands from 853 irreducible k-points. The sums over the Fermi surface are at 300 K, without spin–orbit coupling. The plasma frequency is Drude's, unscreened. All electrons are taken to have one mean free path λ, which isn't calculated. Correlations that make electrons heavier are left out.", "These are the figures of the magnetic order that is given, and can change much with that order.", "The remaining notes are on the crystal's structure and ground state.", "r²SCAN puts the magnetic metals Cr, Fe and Co too low in energy beside many of their compounds, so one that has been made can seem unstable, most of all where that element is among its competing phases.", "r²SCAN can give a metal moments that are too large, or that the real one lacks, and can choose the wrong order."], "caution": "The crystal's structure or ground state is in some doubt; see the notes after the results.", "structure": {"cell": {"a": 8.923, "b": 2.91, "c": 5.577, "beta": 107.99}, "sites": [["Fe", "2a", 0, 0, 0], ["Co", "4i", 0.3319, 0, 0.1611], ["Co", "4i", 0.334, 0, 0.6694], ["Ge", "2c", 0, 0, 0.5]], "relaxed_in": "r²SCAN", "starting_structure": "a calculated one from the Alexandria database"}, "values": {"plasma_frequency_eV": 5.26, "rms_fermi_velocity_1e5_m_per_s": 4.15, "resistivity_times_mean_free_path_1e-16_ohm_m2": 10.1, "lowest_plasma_frequency_eV": 4.63, "highest_plasma_frequency_eV": 5.64, "resistivity_times_mean_free_path_along_best_axis_1e-16_ohm_m2": 8.28, "resistivity_times_mean_free_path_along_worst_axis_1e-16_ohm_m2": 16.0, "spin_polarisation_of_current_percent": 66}, "ground_state": {"method": "r²SCAN", "program": "dft", "energy_above_hull_meV_per_atom": 89, "magnetic_order": "ferromagnetic"}, "notes_on_the_results": {"notes": ["The plasma frequency is 5.64 eV at 4° from c, 5.46 along b and 4.63 at 4° from the normal to the bc plane, with a root mean square of 5.26.", "The resistivity times λ is 8.28 × 10⁻¹⁶ Ω m² along b, 8.75 at 3° from c and 16.0 at 3° from the normal to the bc plane, with a harmonic mean of 10.1.", "The mean plasma frequency is 4.79 eV for the majority spin and 2.18 eV for the minority spin, which add in squares. In these sums the two spins have 0.15 and 0.56 states per eV and atom, with root-mean-square velocities of 8.31 and 1.93 × 10⁵ m/s. With one relaxation time, the current's spin polarisation is 66%, in favour of the majority spin.", "The remaining notes are on the crystal's structure and ground state.", "The crystal's relaxation moved far from the starting structure."]}, "run_times": {"this_property": ["r²SCAN single point with band energies, 4 runs (6 atoms, 1,600 k-points, spin-polarised): from 19 s (bands at 320 k-points) to 28 s (bands at 426 k-points) on 16 vCPUs (AMD EPYC), summing to 92 s.", "BoltzTraP2, band interpolation and Boltzmann transport, 2 runs (6 atoms, 10 bands): 26 s (314 irreducible k-points) and 26 s (853 irreducible k-points) on 4 vCPUs (Intel Xeon).", "Together these used 28 vCPU-minutes."]}}